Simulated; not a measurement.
{"series": "β-Hydride elimination from X in V(O)X3, in the gas", "what_changes": "the ligand X", "about": "These values are gathered from the members' own records, and the series may have further members that aren't given here. A pair of members is compared in the methods that have both. The methods disagree on it if two put it in opposite orders, each by more than any stated margin, and it's otherwise too close to tell if one is within that margin. Signs are counted likewise. A percentage is null where the mean size is within the margin. Agreement between methods doesn't show that they're right.", "quantities": [{"quantity": "the reaction's enthalpy at 298 K, in kJ/mol", "methods_and_checks": ["Single points, in Gaussian bases, on PBE0-D3(BJ) structures, with shared vibrational and spin–orbit terms. CCSD(T) is in a triple-zeta basis, with MP2's correction to quadruple zeta. A member may never have been made. The check that follows covers only the members that are marked as within it. On 16 measured enthalpies of reductive elimination (of H2, CH4, SiH4 or a halogen, mostly from groups 13 and 14), ωB97M-V is off by a mean of 11 kJ/mol (3.7%), and passes the marks that were set beforehand."], "members": [{"member": "V(O)Et3 (X = Et)", "ωB97M-V": 118.1, "PBE0-D3(BJ)": 130.4, "r²SCAN-D4": 127.9, "ωB97M(2)": 106.8, "CCSD(T)": 105.1}, {"member": "VO(NMe2)3 (X = NMe2, dimethylamido)", "ωB97M-V": 163.6, "PBE0-D3(BJ)": 184.2, "r²SCAN-D4": 186.2, "ωB97M(2)": 174.2, "CCSD(T)": 171.7}, {"member": "VO(OiPr)3 (X = OiPr, isopropoxo)", "ωB97M-V": 166.9, "PBE0-D3(BJ)": 181.4, "r²SCAN-D4": 189.3, "ωB97M(2)": 180.7, "CCSD(T)": 183.3}], "agreement": {"margin": 4.0, "all methods": {"on_each_member's_sign": {"agree": 3, "disagree": 0}, "on_each_pair's_order": {"agree": 2, "disagree": 0, "too_close_to_tell": 1}}, "PBE0-D3(BJ) against ωB97M-V": {"on_each_member's_sign": {"agree": 3, "disagree": 0}, "on_each_pair's_order": {"agree": 2, "disagree": 0, "too_close_to_tell": 1}, "mean_difference": 15.8, "mean_absolute_difference_as_percent_of_the_mean_size": 10.6, "mean_absolute_difference_in_changes_between_members_as_percent_of_their_mean_size": 17.0}, "r²SCAN-D4 against ωB97M-V": {"on_each_member's_sign": {"agree": 3, "disagree": 0}, "on_each_pair's_order": {"agree": 2, "disagree": 0, "too_close_to_tell": 1}, "mean_difference": 18.3, "mean_absolute_difference_as_percent_of_the_mean_size": 12.2, "mean_absolute_difference_in_changes_between_members_as_percent_of_their_mean_size": 26.2}, "ωB97M(2) against ωB97M-V": {"on_each_member's_sign": {"agree": 3, "disagree": 0}, "on_each_pair's_order": {"agree": 2, "disagree": 0, "too_close_to_tell": 1}, "mean_difference": 4.37, "mean_absolute_difference_as_percent_of_the_mean_size": 8.0, "mean_absolute_difference_in_changes_between_members_as_percent_of_their_mean_size": 51.4}, "CCSD(T) against ωB97M-V": {"on_each_member's_sign": {"agree": 3, "disagree": 0}, "on_each_pair's_order": {"agree": 2, "disagree": 0, "too_close_to_tell": 1}, "mean_difference": 3.83, "mean_absolute_difference_as_percent_of_the_mean_size": 8.4, "mean_absolute_difference_in_changes_between_members_as_percent_of_their_mean_size": 60.2}}}, {"quantity": "the saddle point's enthalpy over the separate reactants at 298 K, in kJ/mol", "methods_and_checks": ["Single points, in Gaussian bases, on PBE0-D3(BJ) structures, with shared vibrational and spin–orbit terms. CCSD(T) is in a triple-zeta basis, with MP2's correction to quadruple zeta. A member may never have been made. The check that follows covers only the members that are marked as within it. A check on 9 measured activation energies (of β-hydride elimination from alkyls of B, Al and Ga, and of the decay of SiH4, Si2H6 and GeH4) missed its marks, as only 5 gave a saddle in PBE0. With ωB97M-V added for such saddles, 9 of the same cases give one, and ωB97M-V is off by a mean of 10 kJ/mol (6.3%), and most on Si2H6, whose saddle lies under its products. Its changes between like molecules are 83% off, and too few are clear for a verdict."], "members": [{"member": "VO(NMe2)3 (X = NMe2, dimethylamido)", "ωB97M-V": 209.3, "PBE0-D3(BJ)": 216.7, "r²SCAN-D4": 207.7, "ωB97M(2)": 209.1, "CCSD(T)": 210.2}, {"member": "VO(OiPr)3 (X = OiPr, isopropoxo)", "ωB97M-V": 194.0, "PBE0-D3(BJ)": 203.9, "r²SCAN-D4": 199.2, "ωB97M(2)": 197.6, "CCSD(T)": 202.0}], "agreement": {"margin": 4.0, "all methods": {"on_each_member's_sign": {"agree": 2, "disagree": 0}, "on_each_pair's_order": {"agree": 1, "disagree": 0}}, "PBE0-D3(BJ) against ωB97M-V": {"on_each_member's_sign": {"agree": 2, "disagree": 0}, "on_each_pair's_order": {"agree": 1, "disagree": 0}, "mean_difference": 8.65, "mean_absolute_difference_as_percent_of_the_mean_size": 4.3, "mean_absolute_difference_in_changes_between_members_as_percent_of_their_mean_size": 16.3}, "r²SCAN-D4 against ωB97M-V": {"on_each_member's_sign": {"agree": 2, "disagree": 0}, "on_each_pair's_order": {"agree": 1, "disagree": 0}, "mean_difference": 1.8, "mean_absolute_difference_as_percent_of_the_mean_size": 1.7, "mean_absolute_difference_in_changes_between_members_as_percent_of_their_mean_size": 44.4}, "ωB97M(2) against ωB97M-V": {"on_each_member's_sign": {"agree": 2, "disagree": 0}, "on_each_pair's_order": {"agree": 1, "disagree": 0}, "mean_difference": 1.7, "mean_absolute_difference_as_percent_of_the_mean_size": 0.9, "mean_absolute_difference_in_changes_between_members_as_percent_of_their_mean_size": 24.8}, "CCSD(T) against ωB97M-V": {"on_each_member's_sign": {"agree": 2, "disagree": 0}, "on_each_pair's_order": {"agree": 1, "disagree": 0}, "mean_difference": 4.45, "mean_absolute_difference_as_percent_of_the_mean_size": 2.2, "mean_absolute_difference_in_changes_between_members_as_percent_of_their_mean_size": 46.4}}}]}